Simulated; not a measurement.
{"series": "Capture at the levels of Ga_Al–Hf_Al in α-Al₂O₃", "what_changes": "the charge", "about": "These values are gathered from the members' own records, and the series may have further members that aren't given here. A pair of members is compared in the methods that have both. The methods disagree on it if two put it in opposite orders, each by more than any stated margin, and it's otherwise too close to tell if one is within that margin. Signs are counted likewise. A percentage is null where the mean size is within the margin. Agreement between methods doesn't show that they're right.", "quantities": [{"quantity": "the level above the valence band, in eV", "methods_and_checks": ["DFT, in supercells of 120 to 224 sites, with the screened hybrid HSE06, r²SCAN with 1/ε∞ of exact exchange (DD-r²SCAN), the middle-range hybrid HISS and plain r²SCAN. Each has its own band edges and its own curves, along the line between the two charges' minima. A small v is a vacancy. HSE06's levels passed their lab check, missing 55 measured ones, mostly in Si, Ge and GaN, by 0.13 eV on average (10% of the gap), while HISS's and r²SCAN's failed it. HSE06's differences within a host missed by 0.14 eV, nearly their own mean size, its only three in oxides were about 0.4 eV too shallow, and no gate oxide or silicon nitride was checked."], "members": [{"member": "(+1/0)", "note": "0 is never the stable charge.", "HSE06": 6.44, "DD-r²SCAN": 7.53, "HISS": 7.15, "r²SCAN": 5.58}, {"member": "(0/-1)", "note": "0 is never the stable charge.", "HSE06": 5.93, "DD-r²SCAN": 7.11, "HISS": 6.63, "r²SCAN": 5.16}], "agreement": {"margin": 0.03, "all methods": {"on_each_member's_sign": {"agree": 2, "disagree": 0}, "on_each_pair's_order": {"disagree": 0}}, "DD-r²SCAN against HSE06": {"on_each_member's_sign": {"agree": 2, "disagree": 0}, "on_each_pair's_order": {"disagree": 0}, "mean_difference": 1.14, "mean_absolute_difference_as_percent_of_the_mean_size": 18.4, "mean_absolute_difference_in_changes_between_members_as_percent_of_their_mean_size": 17.6}, "HISS against HSE06": {"on_each_member's_sign": {"agree": 2, "disagree": 0}, "on_each_pair's_order": {"disagree": 0}, "mean_difference": 0.705, "mean_absolute_difference_as_percent_of_the_mean_size": 11.4, "mean_absolute_difference_in_changes_between_members_as_percent_of_their_mean_size": 2.0}, "r²SCAN against HSE06": {"on_each_member's_sign": {"agree": 2, "disagree": 0}, "on_each_pair's_order": {"disagree": 0}, "mean_difference": -0.815, "mean_absolute_difference_as_percent_of_the_mean_size": 13.2, "mean_absolute_difference_in_changes_between_members_as_percent_of_their_mean_size": 17.6}}}, {"quantity": "the mean of the two charges' relaxation energies, in eV", "methods_and_checks": ["DFT, in supercells of 120 to 224 sites, with the screened hybrid HSE06, r²SCAN with 1/ε∞ of exact exchange (DD-r²SCAN), the middle-range hybrid HISS and plain r²SCAN. Each has its own band edges and its own curves, along the line between the two charges' minima. A small v is a vacancy. These missed their lab check: 20 in HSE06, mostly in GaN, were too large by 0.17 eV on average (53% of their mean), as an offset and not a factor, though changes within a host were good to 28%."], "members": [{"member": "(+1/0)", "note": "0 is never the stable charge.", "HSE06": 1.91, "DD-r²SCAN": 2.0, "HISS": 2.0, "r²SCAN": 1.88}, {"member": "(0/-1)", "note": "0 is never the stable charge.", "HSE06": 1.57, "DD-r²SCAN": 1.66, "HISS": 1.67, "r²SCAN": 1.52}], "agreement": {"margin": 0.03, "all methods": {"on_each_member's_sign": {"agree": 2, "disagree": 0}, "on_each_pair's_order": {"disagree": 0}}, "DD-r²SCAN against HSE06": {"on_each_member's_sign": {"agree": 2, "disagree": 0}, "on_each_pair's_order": {"disagree": 0}, "mean_difference": 0.09, "mean_absolute_difference_as_percent_of_the_mean_size": 5.2, "mean_absolute_difference_in_changes_between_members_as_percent_of_their_mean_size": 0.0}, "HISS against HSE06": {"on_each_member's_sign": {"agree": 2, "disagree": 0}, "on_each_pair's_order": {"disagree": 0}, "mean_difference": 0.095, "mean_absolute_difference_as_percent_of_the_mean_size": 5.5, "mean_absolute_difference_in_changes_between_members_as_percent_of_their_mean_size": 2.9}, "r²SCAN against HSE06": {"on_each_member's_sign": {"agree": 2, "disagree": 0}, "on_each_pair's_order": {"disagree": 0}, "mean_difference": -0.04, "mean_absolute_difference_as_percent_of_the_mean_size": 2.3, "mean_absolute_difference_in_changes_between_members_as_percent_of_their_mean_size": 5.9}}}, {"quantity": "the classical barrier to capturing an electron, in eV, where the level is in the gap and the curves give one under 2.5", "methods_and_checks": ["DFT, in supercells of 120 to 224 sites, with the screened hybrid HSE06, r²SCAN with 1/ε∞ of exact exchange (DD-r²SCAN), the middle-range hybrid HISS and plain r²SCAN. Each has its own band edges and its own curves, along the line between the two charges' minima. A small v is a vacancy. These missed their lab check: half of 16 in HSE06 were 0.12 to 2.3 eV where the measured activation energy is under 0.09, so a high one doesn't show that the real capture is slow."], "members": [{"member": "(+1/0)", "note": "0 is never the stable charge.", "HSE06": 0.03, "r²SCAN": 0.01}, {"member": "(0/-1)", "note": "0 is never the stable charge.", "HSE06": 0.06, "r²SCAN": 0.03}]}]}